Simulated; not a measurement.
{"material": "β-Al₁.₅Ga₀.₅O₃/β-Al₀.₂₅Ga₁.₇₅O₃ on β-Al₁.₅Ga₀.₅O₃(010)", "family": "junctions of β-Ga₂O₃'s alloys", "design": {"substrate": "beta-Al1.5Ga0.5O3", "face": "010", "first": "beta-Al1.5Ga0.5O3", "second": "beta-Al0.25Ga1.75O3"}, "junction": "β-Al₁.₅Ga₀.₅O₃/β-Al₀.₂₅Ga₁.₇₅O₃ on β-Al₁.₅Ga₀.₅O₃(010)", "structure": "β-gallia", "substrate": "β-Al₁.₅Ga₀.₅O₃", "face": "(010)", "method": {"program": "dft", "version": "0.2.0 for most permittivities and relaxations of superlattices", "settings": "PAW at 520 eV. Each layer is relaxed in r²SCAN as a strained bulk crystal. Its band edges are those of a dielectric-dependent hybrid, which is PBE0 with its share of exact exchange set once to the inverse of the layer's electronic permittivity in r²SCAN. r²SCAN adds the shifts from a finer k-mesh and from spin–orbit coupling. The potentials at the atoms of an r²SCAN superlattice line up the two layers, whose middles are held while the interfaces relax, and the barriers are the mean of its two interfaces'."}, "check_against_measurements": {"summary": "The barrier for electrons was compared with 10 measured junctions of β-(Al,Ga)₂O₃ on β-Ga₂O₃ (Bhuiyan et al., 2020, 2021 and 2023; Wakabayashi et al., 2018), each a valence offset from photoemission plus measured gaps, with up to 52% Al, which was rounded to eighths. Its mean error was 0.07 eV in a value and 0.12 eV in a change between two junctions, but nine of the ten come from one laboratory and are uncertain by 0.15 to 0.2 eV, and four are on (100), which isn't offered here since its calculated value depends by up to 0.2 eV on where the alloy's cell is cut. The barrier for holes, on which the type of alignment rests, failed its check, and the face's effect, alloys with In or more Al, other substrates and the gaps are unchecked.", "properties": {"barrier for electrons": {"bar": "met", "least_change_taken_as_resolved": "0.2 eV"}}, "failed": {"barrier for holes": "an error in a change of 0.133 eV, against a bar of 0.06 and 0.125 for predicting no change"}}, "warnings": "An alloy is one small ordered cell, the interfaces are undoped, and the atoms don't vibrate. Whether a layer could be grown, or would relax its strain, separate or take another structure, is untested.", "definitions": "The barrier for electrons is the second layer's conduction edge less the first's, and that for holes is the first's valence edge less the second's. Of the four methods, the last is the result, and the only one that the check against measurements speaks of. The substrate only sets the lattice in the plane. Strain is positive under tension, against a lattice that in an alloy is interpolated linearly between calculated ones.", "barriers_from_the_first_layer_into_the_second_eV": {"r²SCAN": {"electrons": -1.227, "holes": 0.155}, "HSE06": {"electrons": -1.168, "holes": 0.106}, "dielectric-dependent hybrid": {"electrons": -1.337, "holes": -0.2}, "that hybrid with spin–orbit coupling": {"electrons": -1.337, "holes": -0.2}}, "calculated_alignment": "straddling (type I)", "layers": [{"material": "β-Al₁.₅Ga₀.₅O₃", "is_an_ordered_model_of_an_alloy": true, "strains_along_the_cell_vectors_in_the_plane_percent": [0.0, 0.0], "principal_strains_in_the_plane_percent": [0.0, 0.0], "strain_along_the_growth_percent": -0.4, "mean_bonds_A": {"Al–O": 1.926, "Al–O in tetrahedra": 1.77, "Ga–O in tetrahedra": 1.836}, "electronic_permittivity_r2scan": 3.15, "share_of_exact_exchange": 0.317, "orbitals_of_the_edges_r2scan": {"valence": {"O 2p": 0.98, "Al 3p": 0.01}, "conduction": {"O 2s": 0.3, "O 2p": 0.087, "Al 3s": 0.254, "Al 3p": 0.016, "Ga 4s": 0.34}}, "gap_eV": {"r²SCAN": 4.471, "HSE06": 5.606, "dielectric-dependent hybrid": 7.064, "that hybrid with spin–orbit coupling": 7.064}, "structure_before_relaxing_A": {"symbols": ["O", "O", "O", "O", "O", "O", "O", "O", "O", "O", "O", "O", "Al", "Al", "Al", "Al", "Al", "Al", "Ga", "Ga"], "cell": [[5.667, 0.0, 0.0], [-2.881247, 11.565508, 0.0], [0.0, 0.0, 2.942]], "positions": [[0.147964, 1.908309, 0.0], [2.692065, 2.000833, 0.0], [0.027321, 5.736492, 0.0], [2.758433, 5.829016, 0.0], [0.093688, 9.564675, 0.0], [2.637789, 9.657199, 0.0], [4.199056, 0.046262, 1.471], [1.534311, 3.781921, 1.471], [4.078412, 3.874445, 1.471], [-1.292659, 7.691063, 1.471], [1.251442, 7.783587, 1.471], [-1.413303, 11.519246, 1.471], [2.907938, 3.932273, 0.0], [-0.122185, 7.633235, 0.0], [1.318439, 1.850481, 1.471], [1.467315, 9.715027, 1.471], [4.245953, 1.040896, 0.0], [-1.4602, 10.524612, 0.0], [-0.019576, 4.741858, 1.471], [2.805329, 6.82365, 1.471]]}, "structure_after_relaxing_A": {"symbols": ["O", "O", "O", "O", "O", "O", "O", "O", "O", "O", "O", "O", "Al", "Al", "Al", "Al", "Al", "Al", "Ga", "Ga"], "cell": [[5.667, 0.0, 0.0], [-2.881247, 11.565508, 0.0], [0.0, 0.0, 2.930241]], "positions": [[0.162667, 1.8272, 0.0], [2.708492, 1.967221, 0.0], [0.027198, 5.819328, -0.0], [2.758555, 5.74618, 0.0], [0.077261, 9.598287, -0.0], [2.623086, 9.738308, -0.0], [4.198749, 0.071037, 1.465121], [1.543709, 3.716749, 1.465121], [4.049428, 3.843397, 1.465121], [-1.263675, 7.722111, 1.465121], [1.242045, 7.848759, 1.465121], [-1.412996, 11.494471, 1.465121], [2.879989, 3.889404, 0.0], [-0.094235, 7.676104, -0.0], [1.337631, 1.789571, 1.465121], [1.448122, 9.775937, 1.465121], [4.25369, 1.042102, -0.0], [-1.467937, 10.523406, 0.0], [-0.022983, 4.72872, 1.465121], [2.808737, 6.836788, 1.465121]]}}, {"material": "β-Al₀.₂₅Ga₁.₇₅O₃", "is_an_ordered_model_of_an_alloy": true, "strains_along_the_cell_vectors_in_the_plane_percent": [-2.04, -2.29], "principal_strains_in_the_plane_percent": [-2.38, -2.01], "strain_along_the_growth_percent": 1.21, "mean_bonds_A": {"Al–O": 1.929, "Ga–O": 1.978, "Ga–O in tetrahedra": 1.829}, "electronic_permittivity_r2scan": 3.63, "share_of_exact_exchange": 0.275, "orbitals_of_the_edges_r2scan": {"valence": {"O 2p": 0.984, "Ga 3d": 0.013}, "conduction": {"O 2s": 0.323, "O 2p": 0.028, "Al 3s": 0.039, "Ga 4s": 0.604}}, "gap_eV": {"r²SCAN": 3.399, "HSE06": 4.544, "dielectric-dependent hybrid": 5.527, "that hybrid with spin–orbit coupling": 5.528}, "structure_before_relaxing_A": {"symbols": ["O", "O", "O", "O", "O", "O", "O", "O", "O", "O", "O", "O", "Al", "Ga", "Ga", "Ga", "Ga", "Ga", "Ga", "Ga"], "cell": [[5.667, 0.0, 0.0], [-2.881247, 11.565508, 0.0], [0.0, 0.0, 3.063527]], "positions": [[0.147964, 1.908309, 0.0], [2.692065, 2.000833, 0.0], [0.027321, 5.736492, 0.0], [2.758433, 5.829016, 0.0], [0.093688, 9.564675, 0.0], [2.637789, 9.657199, 0.0], [4.199056, 0.046262, 1.531764], [1.534311, 3.781921, 1.531764], [4.078412, 3.874445, 1.531764], [-1.292659, 7.691063, 1.531764], [1.251442, 7.783587, 1.531764], [-1.413303, 11.519246, 1.531764], [2.907938, 3.932273, 0.0], [-0.122185, 7.633235, 0.0], [1.318439, 1.850481, 1.531764], [1.467315, 9.715027, 1.531764], [4.245953, 1.040896, 0.0], [-1.4602, 10.524612, 0.0], [-0.019576, 4.741858, 1.531764], [2.805329, 6.82365, 1.531764]]}, "structure_after_relaxing_A": {"symbols": ["O", "O", "O", "O", "O", "O", "O", "O", "O", "O", "O", "O", "Al", "Ga", "Ga", "Ga", "Ga", "Ga", "Ga", "Ga"], "cell": [[5.667, 0.0, 0.0], [-2.881247, 11.565508, 0.0], [0.0, 0.0, 3.059599]], "positions": [[0.141196, 1.979316, 0.0], [2.697325, 2.05233, 0.0], [0.00432, 5.717065, 0.0], [2.779562, 5.757926, 0.0], [0.111745, 9.570576, 0.0], [2.657039, 9.631984, 0.0], [4.222265, 0.054641, 1.5298], [1.581774, 3.818736, 1.5298], [4.028799, 3.865379, 1.5298], [-1.31992, 7.702935, 1.5298], [1.239798, 7.752505, 1.5298], [-1.419409, 11.547343, 1.5298], [2.907637, 3.932029, 0.0], [-0.1404, 7.612265, 0.0], [1.324174, 1.877549, 1.5298], [1.484141, 9.708333, 1.5298], [4.24556, 1.059366, 0.0], [-1.446886, 10.539587, 0.0], [-0.034701, 4.710467, 1.5298], [2.793514, 6.76475, 1.5298]]}}], "superlattice": {"thicknesses_A": {"β-Al₀.₂₅Ga₁.₇₅O₃": 10.7, "β-Al₁.₅Ga₀.₅O₃": 10.3}, "atoms_held": [2, 5, 9, 12, 16, 19, 22, 25, 29, 32, 36, 39, 44, 47, 50, 53, 58, 61, 64, 67, 71, 74, 78, 81, 85, 88, 93, 96, 100, 103, 107, 110, 113, 116, 121, 124, 127, 130, 135, 138], "structure_before_relaxing_A": {"symbols": ["O", "O", "O", "O", "O", "O", "O", "O", "O", "O", "O", "O", "O", "O", "O", "O", "O", "O", "O", "O", "O", "O", "O", "O", "O", "O", "O", "O", "O", "O", "O", "O", "O", "O", "O", "O", "O", "O", "O", "O", "O", "O", "Al", "Al", "Al", "Al", "Ga", "Ga", "Ga", "Ga", "Ga", "Ga", "Ga", "Ga", "Ga", "Ga", "Ga", "Ga", "Ga", "Ga", "Ga", "Ga", "Ga", "Ga", "Ga", "Ga", "Ga", "Ga", "Ga", "Ga", "O", "O", "O", "O", "O", "O", "O", "O", "O", "O", "O", "O", "O", "O", "O", "O", "O", "O", "O", "O", "O", "O", "O", "O", "O", "O", "O", "O", "O", "O", "O", "O", "O", "O", "O", "O", "O", "O", "O", "O", "O", "O", "Al", "Al", "Al", "Al", "Al", "Al", "Al", "Al", "Al", "Al", "Al", "Al", "Al", "Al", "Al", "Al", "Al", "Al", "Al", "Al", "Al", "Ga", "Ga", "Ga", "Ga", "Ga", "Ga", "Ga"], "cell": [[5.667, 0.0, 0.0], [-2.881247, 11.565508, 0.0], [0.0, 0.0, 20.96444]], "positions": [[0.141196, 1.979316, -0.0], [0.141196, 1.979316, 3.059599], [0.141196, 1.979316, 6.119198], [0.141196, 1.979316, 9.178797], [2.697325, 2.05233, 3.059599], [2.697325, 2.05233, 6.119198], [2.697325, 2.05233, 9.178797], [0.00432, 5.717065, -0.0], [0.00432, 5.717065, 3.059599], [0.00432, 5.717065, 6.119198], [0.00432, 5.717065, 9.178797], [2.779562, 5.757926, 3.059599], [2.779562, 5.757926, 6.119198], [2.779562, 5.757926, 9.178797], [0.111745, 9.570576, -0.0], [0.111745, 9.570576, 3.059599], [0.111745, 9.570576, 6.119198], [0.111745, 9.570576, 9.178797], [2.657039, 9.631984, 3.059599], [2.657039, 9.631984, 6.119198], [2.657039, 9.631984, 9.178797], [4.222265, 0.054641, 1.5298], [4.222265, 0.054641, 4.589399], [4.222265, 0.054641, 7.648998], [1.581774, 3.818736, 1.5298], [1.581774, 3.818736, 4.589399], [1.581774, 3.818736, 7.648998], [1.581774, 3.818736, 10.708597], [4.028799, 3.865379, 1.5298], [4.028799, 3.865379, 4.589399], [4.028799, 3.865379, 7.648998], [-1.31992, 7.702935, 1.5298], [-1.31992, 7.702935, 4.589399], [-1.31992, 7.702935, 7.648998], [-1.31992, 7.702935, 10.708597], [1.239798, 7.752505, 1.5298], [1.239798, 7.752505, 4.589399], [1.239798, 7.752505, 7.648998], [-1.419409, 11.547343, 1.5298], [-1.419409, 11.547343, 4.589399], [-1.419409, 11.547343, 7.648998], [-1.419409, 11.547343, 10.708597], [2.907637, 3.932029, -0.0], [2.907637, 3.932029, 3.059599], [2.907637, 3.932029, 6.119198], [2.907637, 3.932029, 9.178797], [-0.1404, 7.612265, 3.059599], [-0.1404, 7.612265, 6.119198], [-0.1404, 7.612265, 9.178797], [1.324174, 1.877549, 1.5298], [1.324174, 1.877549, 4.589399], [1.324174, 1.877549, 7.648998], [1.484141, 9.708333, 1.5298], [1.484141, 9.708333, 4.589399], [1.484141, 9.708333, 7.648998], [1.484141, 9.708333, 10.708597], [4.24556, 1.059366, -0.0], [4.24556, 1.059366, 3.059599], [4.24556, 1.059366, 6.119198], [4.24556, 1.059366, 9.178797], [-1.446886, 10.539587, 3.059599], [-1.446886, 10.539587, 6.119198], [-1.446886, 10.539587, 9.178797], [-0.034701, 4.710467, 1.5298], [-0.034701, 4.710467, 4.589399], [-0.034701, 4.710467, 7.648998], [2.793514, 6.76475, 1.5298], [2.793514, 6.76475, 4.589399], [2.793514, 6.76475, 7.648998], [2.793514, 6.76475, 10.708597], [0.162667, 1.8272, 12.173717], [0.162667, 1.8272, 15.103958], [0.162667, 1.8272, 18.034199], [2.708492, 1.967221, 12.173717], [2.708492, 1.967221, 15.103958], [2.708492, 1.967221, 18.034199], [2.708492, 1.967221, -0.0], [0.027198, 5.819328, 12.173717], [0.027198, 5.819328, 15.103958], [0.027198, 5.819328, 18.034199], [2.758555, 5.74618, 12.173717], [2.758555, 5.74618, 15.103958], [2.758555, 5.74618, 18.034199], [2.758555, 5.74618, -0.0], [0.077261, 9.598287, 12.173717], [0.077261, 9.598287, 15.103958], [0.077261, 9.598287, 18.034199], [2.623086, 9.738308, 12.173717], [2.623086, 9.738308, 15.103958], [2.623086, 9.738308, 18.034199], [2.623086, 9.738308, -0.0], [4.198749, 0.071037, 10.708597], [4.198749, 0.071037, 13.638838], [4.198749, 0.071037, 16.569079], [4.198749, 0.071037, 19.49932], [1.543709, 3.716749, 13.638838], [1.543709, 3.716749, 16.569079], [1.543709, 3.716749, 19.49932], [4.049428, 3.843397, 10.708597], [4.049428, 3.843397, 13.638838], [4.049428, 3.843397, 16.569079], [4.049428, 3.843397, 19.49932], [-1.263675, 7.722111, 13.638838], [-1.263675, 7.722111, 16.569079], [-1.263675, 7.722111, 19.49932], [1.242045, 7.848759, 10.708597], [1.242045, 7.848759, 13.638838], [1.242045, 7.848759, 16.569079], [1.242045, 7.848759, 19.49932], [-1.412996, 11.494471, 13.638838], [-1.412996, 11.494471, 16.569079], [-1.412996, 11.494471, 19.49932], [2.879989, 3.889404, 12.173717], [2.879989, 3.889404, 15.103958], [2.879989, 3.889404, 18.034199], [-0.094235, 7.676104, 12.173717], [-0.094235, 7.676104, 15.103958], [-0.094235, 7.676104, 18.034199], [-0.094235, 7.676104, -0.0], [1.337631, 1.789571, 10.708597], [1.337631, 1.789571, 13.638838], [1.337631, 1.789571, 16.569079], [1.337631, 1.789571, 19.49932], [1.448122, 9.775937, 13.638838], [1.448122, 9.775937, 16.569079], [1.448122, 9.775937, 19.49932], [4.25369, 1.042102, 12.173717], [4.25369, 1.042102, 15.103958], [4.25369, 1.042102, 18.034199], [-1.467937, 10.523406, 12.173717], [-1.467937, 10.523406, 15.103958], [-1.467937, 10.523406, 18.034199], [-1.467937, 10.523406, -0.0], [-0.022983, 4.72872, 10.708597], [-0.022983, 4.72872, 13.638838], [-0.022983, 4.72872, 16.569079], [-0.022983, 4.72872, 19.49932], [2.808737, 6.836788, 13.638838], [2.808737, 6.836788, 16.569079], [2.808737, 6.836788, 19.49932]]}, "structure_after_relaxing_A": {"symbols": ["O", "O", "O", "O", "O", "O", "O", "O", "O", "O", "O", "O", "O", "O", "O", "O", "O", "O", "O", "O", "O", "O", "O", "O", "O", "O", "O", "O", "O", "O", "O", "O", "O", "O", "O", "O", "O", "O", "O", "O", "O", "O", "Al", "Al", "Al", "Al", "Ga", "Ga", "Ga", "Ga", "Ga", "Ga", "Ga", "Ga", "Ga", "Ga", "Ga", "Ga", "Ga", "Ga", "Ga", "Ga", "Ga", "Ga", "Ga", "Ga", "Ga", "Ga", "Ga", "Ga", "O", "O", "O", "O", "O", "O", "O", "O", "O", "O", "O", "O", "O", "O", "O", "O", "O", "O", "O", "O", "O", "O", "O", "O", "O", "O", "O", "O", "O", "O", "O", "O", "O", "O", "O", "O", "O", "O", "O", "O", "O", "O", "Al", "Al", "Al", "Al", "Al", "Al", "Al", "Al", "Al", "Al", "Al", "Al", "Al", "Al", "Al", "Al", "Al", "Al", "Al", "Al", "Al", "Ga", "Ga", "Ga", "Ga", "Ga", "Ga", "Ga"], "cell": [[5.667, 0.0, 0.0], [-2.881247, 11.565508, 0.0], [0.0, 0.0, 20.96444]], "positions": [[0.169935, 1.925151, -0.028634], [0.149154, 1.959863, 3.053707], [0.141196, 1.979316, 6.119198], [0.18509, 1.929947, 9.233036], [2.691284, 2.047378, 3.056827], [2.697325, 2.05233, 6.119198], [2.680356, 2.030712, 9.21431], [0.014633, 5.802116, 0.048227], [0.009492, 5.733706, 3.068725], [0.00432, 5.717065, 6.119198], [0.011247, 5.731702, 9.158321], [2.782107, 5.767532, 3.054868], [2.779562, 5.757926, 6.119198], [2.772448, 5.756148, 9.166771], [0.061317, 9.575656, -0.015933], [0.112964, 9.57148, 3.0602], [0.111745, 9.570576, 6.119198], [0.114181, 9.585326, 9.17126], [2.657935, 9.624578, 3.052332], [2.657039, 9.631984, 6.119198], [2.66231, 9.644289, 9.179277], [4.208983, 0.0605, 1.544487], [4.222265, 0.054641, 4.589399], [4.229971, 0.067278, 7.654851], [1.571886, 3.805542, 1.537506], [1.581774, 3.818736, 4.589399], [1.576852, 3.809983, 7.654326], [1.554826, 3.74343, 10.689826], [4.039253, 3.858593, 1.545743], [4.028799, 3.865379, 4.589399], [4.029543, 3.849083, 7.649047], [-1.290766, 7.71219, 1.482196], [-1.31992, 7.702935, 4.589399], [-1.322428, 7.706911, 7.648087], [-1.294321, 7.714849, 10.72877], [1.234844, 7.777096, 1.47269], [1.239798, 7.752505, 4.589399], [1.239341, 7.760477, 7.651273], [-1.42508, 11.492164, 1.480021], [-1.419409, 11.547343, 4.589399], [-1.413639, 11.547906, 7.644168], [-1.413916, 11.547534, 10.731522], [2.89108, 3.919173, 0.040042], [2.90193, 3.931608, 3.058802], [2.907637, 3.932029, 6.119198], [2.893721, 3.917633, 9.167741], [-0.148081, 7.627797, 3.049339], [-0.1404, 7.612265, 6.119198], [-0.14143, 7.630444, 9.178447], [1.319916, 1.84173, 1.518402], [1.324174, 1.877549, 4.589399], [1.317195, 1.870073, 7.662003], [1.489995, 9.725813, 1.510104], [1.484141, 9.708333, 4.589399], [1.485068, 9.719013, 7.650669], [1.485242, 9.747575, 10.706], [4.24997, 1.04955, 0.006619], [4.242137, 1.064508, 3.067023], [4.24556, 1.059366, 6.119198], [4.254834, 1.07323, 9.18746], [-1.447934, 10.544244, 3.049626], [-1.446886, 10.539587, 6.119198], [-1.443721, 10.563561, 9.188319], [-0.032534, 4.733899, 1.536963], [-0.034701, 4.710467, 4.589399], [-0.039537, 4.709897, 7.643586], [2.804516, 6.795566, 1.538222], [2.793514, 6.76475, 4.589399], [2.790025, 6.771077, 7.642779], [2.803158, 6.796069, 10.673275], [0.167637, 1.861602, 12.170524], [0.162667, 1.8272, 15.103958], [0.163515, 1.833367, 18.033325], [2.714806, 1.987562, 12.160909], [2.708492, 1.967221, 15.103958], [2.712377, 1.975515, 18.04208], [2.682195, 2.026459, -0.008219], [0.015752, 5.798742, 12.150256], [0.027198, 5.819328, 15.103958], [0.026319, 5.812858, 18.041804], [2.758358, 5.739037, 12.162458], [2.758555, 5.74618, 15.103958], [2.761417, 5.754843, 18.041207], [2.764222, 5.75344, 0.037743], [0.061325, 9.583277, 12.210509], [0.077261, 9.598287, 15.103958], [0.071827, 9.590093, 18.037559], [2.66444, 9.725244, 12.230635], [2.623086, 9.738308, 15.103958], [2.628864, 9.728621, 18.03001], [2.650869, 9.723453, -0.036331], [4.210819, 0.088175, 10.725553], [4.203008, 0.078953, 13.632093], [4.198749, 0.071037, 16.569079], [4.193037, 0.030466, 19.455125], [1.546285, 3.721133, 13.639323], [1.543709, 3.716749, 16.569079], [1.55004, 3.744045, 19.496614], [4.036301, 3.857822, 10.663099], [4.049541, 3.842725, 13.630969], [4.049428, 3.843397, 16.569079], [4.04548, 3.864183, 19.521575], [-1.261521, 7.700301, 13.643644], [-1.263675, 7.722111, 16.569079], [-1.258206, 7.696833, 19.510983], [1.236617, 7.781989, 10.73569], [1.240216, 7.839409, 13.642958], [1.242045, 7.848759, 16.569079], [1.24012, 7.8322, 19.506908], [-1.405088, 11.513443, 13.646251], [-1.412996, 11.494471, 16.569079], [-1.41389, 11.514963, 19.512965], [2.886175, 3.899243, 12.156084], [2.879989, 3.889404, 15.103958], [2.882417, 3.905007, 18.044568], [-0.101803, 7.655854, 12.179126], [-0.094235, 7.676104, 15.103958], [-0.09967, 7.665988, 18.036759], [-0.104505, 7.654397, 0.020078], [1.350694, 1.840014, 10.707772], [1.338968, 1.804242, 13.642813], [1.337631, 1.789571, 16.569079], [1.349943, 1.819254, 19.485143], [1.444748, 9.772548, 13.650421], [1.448122, 9.775937, 16.569079], [1.444624, 9.747179, 19.48882], [4.262976, 1.07089, 12.180001], [4.25369, 1.042102, 15.103958], [4.255569, 1.048331, 18.026916], [-1.450066, 10.543027, 12.183013], [-1.467937, 10.523406, 15.103958], [-1.468288, 10.530073, 18.04376], [-1.454211, 10.523602, 0.00442], [-0.025987, 4.712844, 10.675098], [-0.023, 4.73048, 13.633242], [-0.022983, 4.72872, 16.569079], [-0.022057, 4.736574, 19.522776], [2.805935, 6.830079, 13.631012], [2.808737, 6.836788, 16.569079], [2.809063, 6.828757, 19.521453]]}}, "run_times": ["r²SCAN relaxation of a strained layer in the DFT code, 2 runs (20 atoms): 22 to 30 s each on 16 vCPUs (AMD EPYC).", "r²SCAN bands and permittivity of a strained layer in the DFT code, 2 runs (20 atoms): 74 to 127 s each on 16 vCPUs (AMD EPYC, Intel Xeon).", "r²SCAN, HSE06, dielectric-dependent hybrid and spin–orbit levels of a strained layer in the DFT code, 2 runs (20 atoms): 105 to 122 s each on 16 vCPUs (AMD EPYC, Intel Xeon).", "r²SCAN relaxation of the superlattice (140 atoms): 90 s on 16 vCPUs (AMD EPYC)."]}